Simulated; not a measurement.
{"formula": "Bi6TeO12", "space_group": "R-3", "property": "point defect", "of": {"defect": "C on O's site", "site": ["O", "18f", 0.0428, 0.172, 0.8845]}, "method": {"name": "HSE06 supercell at one k-point, with the atoms held where r²SCAN+rVV10 left them after a search in PBEsol, and corrected for its size", "program": "VASP 6.6.1, with our DFT code for the band gap and the permittivities, and pydefect 0.10.1 for the correction", "known_error": "Only two deep acceptors' levels were checked, which were 0.06 and 0.13 eV deeper than measured."}, "notes": ["Charges from +2 to −2 were calculated, in a supercell of 76 atoms whose images lie 10.4 Å apart. There, at one mean-value k-point, away from Γ, VASP relaxed 19 defect structures with PBEsol, and then, with r²SCAN+rVV10, the best at each charge that the defect held. A relaxation stops, often at its first step in the second functional, once it is predicted to gain under 4 meV more in the first or 8 meV in the second, and that gain is counted. One that runs out of steps may have up to 50 meV left. The size correction (after Kumagai and Oba) uses a static permittivity of 21 to 40 by axis. Of two sites it is on the one that is lowest at a charge of −2, by 0.49 eV in PBEsol. Its other charges were started only there, and on another site its levels may differ.", "In such a compound of Bi, HSE06's gap may be too wide as well as too narrow, and the levels' depths err with it.", "The remaining notes are on the crystal's structure and ground state.", "Without spin–orbit coupling, a wide gap in r²SCAN+rVV10 of an oxide of Bi is typically within about 10% of the measured edge of absorption.", "With spin–orbit coupling a gap in r²SCAN+rVV10 is usually too narrow, so it needn't be nearer the real one than the gap without."], "caution": "Some of these results are doubtful; see the notes after them.", "structure": {"cell": {"a": 10.41, "c": 9.317}, "sites": [["Bi", "18f", 0.0465, 0.2393, 0.6558], ["Te", "3a", 0, 0, 0], ["O", "18f", 0.0428, 0.172, 0.8845], ["O", "18f", 0.039, 0.2019, 0.3902]], "relaxed_in": "r²SCAN+rVV10", "starting_structure": "a calculated one from the Open Quantum Materials Database"}, "values": {"host_band_gap_eV": 3.52, "stable_charges": [2, -2], "further_charges_may_be_stable": true, "transition_levels": [{"charges": "+2/-2", "above_valence_band_eV": 2.07, "below_conduction_band_eV": 1.46}]}, "ground_state": {"method": "r²SCAN+rVV10", "program": "our DFT code", "energy_above_hull_meV_per_atom": 17, "magnetic_order": "none"}, "notes_on_the_results": {"notes": ["VASP then ran HSE06 on five of the defect's structures and on the perfect cell, with the atoms held. Those are the states that were stable in r²SCAN or might become so, and the hybrid hasn't tested any other charge. The valence-band top is the perfect cell's highest level, moved by r²SCAN's step from its k-point to the true top, and the gap of 3.5 eV is HSE06's by our DFT code. These values leave out spin–orbit coupling, which narrows the ground state's gap by 0.23 eV.", "As the Fermi level rises through the gap, the defect's charge goes from +2 to −2. (+2/−2) lies 2.07 eV above the valence-band top and 1.46 eV below the conduction-band bottom. It takes more than one electron at once (negative U), and there the charge +1 lies 0.05 eV higher, 0 lies 0.17 eV higher and −1 lies 0.52 eV higher.", "Counting from the valence-band top, the study from r²SCAN+rVV10's energies, in the same gap, has (+2/+1) at 1.97 eV; (+1/−2) at 2.00 eV.", "At a charge of −2, it has 1 Te at 2.08 Å and 3 Bi at 2.24 to 2.58 Å, where O had 1 Te at 1.94 Å and 1 Bi at 2.24 Å, and lies 0.3 Å off the site. At a charge of +2, it has 1 O at 1.18 Å, where O had 1 Te at 1.94 Å and 1 Bi at 2.24 Å (of which 1 Bi is now 4.49 Å away and 1 Te is now 2.44 Å away), and lies 2.2 Å off the site.", "At a charge of +2, HSE06 leaves a force of 1.3 eV/Å, net of any in the perfect cell, on an atom, so that state might gain up to some tenths of an eV by relaxing.", "At a charge of +2 it has moved so far that it is really an interstitial beside a vacancy. Only the nearest neighbours are listed, so longer bonds may be left out."]}, "run_times": {"this_property": ["Our DFT code, r²SCAN single point (19 atoms, 54 k-points): 9 s on 4 vCPUs (AMD EPYC).", "Our DFT code, r²SCAN single point (19 atoms, 144 k-points): 9 s on 16 vCPUs (AMD EPYC).", "Our DFT code, r²SCAN single point with band energies, 3 runs (19 atoms, 54 k-points): from 9 s (bands at 48 k-points) to 12 s (bands at 68 k-points) on 16 vCPUs (AMD EPYC), summing to 30 s.", "Our DFT code, r²SCAN single point with band energies (19 atoms, 80 k-points, bands at 4 k-points): 12 s on 4 vCPUs (AMD EPYC).", "Our DFT code, HSE06 single point with band energies (19 atoms, 54 k-points, bands at 3 k-points): 1.8 min on 16 vCPUs (AMD EPYC).", "Our DFT code, r²SCAN DFPT Γ-point phonons, permittivity and Born charges with their ground state (19 atoms, 54 k-points, further k-points of its own for the field's response): 49 s on 16 vCPUs (AMD EPYC).", "pydefect, finite-size charge corrections, 23 runs: 2 to 4 s each on 4 vCPUs, summing to 56 s.", "Its runs, timed or not, include those on the perfect crystal, and the semilocal search for the defect's structures."]}}